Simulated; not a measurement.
{"formula": "Bi3SbS6", "space_group": "P2_1/m", "property": "band gap", "method": {"name": "HSE06, without phonons or spin–orbit coupling, but for the values that name the coupling", "program": "dft", "known_error": "In our tests on 56 compounds of Tl, Pb or Bi, HSE06 without spin–orbit coupling missed the measured gap by 0.5 eV on average, and was usually too wide."}, "notes": ["HSE06's band edges were sought on its k-mesh, at points where the ground state's bands lie at or near their edges, and where its own levels pointed to a narrower gap. So a place that symmetry doesn't fix is usually taken from those bands, and is only rough.", "The change that spin–orbit coupling makes to the gap is from HSE06 made self-consistent with it.", "In our tests on 16 gaps under 4 eV, HSE06 with the coupling was 0.2 eV narrower than measured on average, and it can be 1 eV narrower in an ionic crystal.", "Coordinates of k are in the reciprocal axes of the conventional cell."], "structure": {"cell": {"a": 11.704, "b": 3.963, "c": 11.736, "beta": 107.53}, "sites": [["Bi", "2e", 0.0379, 0.25, 0.335], ["Bi", "2e", 0.4245, 0.25, 0.8485], ["Bi", "2e", 0.6555, 0.25, 0.571], ["Sb", "2e", 0.8138, 0.25, 0.0152], ["S", "2e", 0.0436, 0.25, 0.8898], ["S", "2e", 0.2293, 0.25, 0.2636], ["S", "2e", 0.3933, 0.25, 0.0678], ["S", "2e", 0.4298, 0.25, 0.6042], ["S", "2e", 0.7494, 0.25, 0.2005], ["S", "2e", 0.8746, 0.25, 0.5114]], "relaxed_in": "r²SCAN+rVV10", "starting_structure": "a calculated one from the Alexandria database"}, "values": {"band_gap_eV": 1.53, "gap_type": "indirect", "valence_top_at": "near k = (0.46, 0.18, −0.42)", "conduction_bottom_at": "near k = (0.21, 0, −0.06)", "least_direct_gap_eV": 1.63, "least_direct_gap_at": "near k = (0.25, 0, −0.06)", "band_gap_with_spin_orbit_eV": 1.2, "least_direct_gap_with_spin_orbit_eV": 1.28}, "ground_state": {"method": "r²SCAN+rVV10", "program": "dft", "energy_above_hull_meV_per_atom": 32, "band_gap_eV": 1.2, "band_gap_with_spin_orbit_eV": 0.9, "magnetic_order": "none"}, "run_times": {"this_property": ["HSE06 single point with band energies (20 atoms, 36 k-points, bands at 8 k-points): 38 s on 32 vCPUs (AMD EPYC).", "HSE06 single point with band energies (20 atoms, 15 k-points, bands at 5 k-points): 27 s on 16 vCPUs (AMD EPYC).", "HSE06+SOC single point with band energies (20 atoms, 15 k-points, bands at 5 k-points): 6.8 min on 8 vCPUs (AMD EPYC).", "Together these used 82 vCPU-minutes."]}}